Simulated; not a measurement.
{"formula": "ScPO4", "space_group": "P6_3mc", "property": "relaxed structure and formation energy", "method": {"name": "r²SCAN", "program": "dft", "known_error": "On oxides and halides in our tests, it missed measured formation enthalpies by 0.07 eV per atom and volumes by 1% on average. Its competing phases and elements may have used any of our builds. Put on one zero, their energies agreed within 0.13 meV per atom in nine of ten, but about one magnetic run in fifty ended in another state."}, "notes": ["A learned potential took the relaxation's first steps, and DFT finished it. No distortion of lower symmetry was looked for, except any that an order of spins or orbitals brings, so the crystal may be unstable against one.", "The hull is built from a list of measured and predicted phases of these elements, in the same method. Most of those were relaxed by a learned potential and then loosely by DFT, which in a few left the potential's cell as it was.", "In our tests the cohesive energies of 22 transition metals missed by 0.4 eV per atom on average, and a compound carries its elements' errors in proportion.", "A label such as O1 counts that element's sites, in the structure's order.", "The formation energy is relative to hcp Sc (ferromagnetic in r²SCAN, unlike the real metal; the moments lower that metal by about 40 meV per Sc atom), black P (measured enthalpies usually start from red P or else from white P, which lies higher) and O₂ molecules.", "The gap in r²SCAN is typically 20 to 30% too narrow, by our tests."], "values": {"formation_energy_eV_per_atom": -3.011, "energy_above_hull_meV_per_atom": 153, "cohesive_energy_eV_per_atom": 6.14, "band_gap_eV": 5.8, "gap_is_direct": true, "least_direct_gap_eV": 5.8, "density_g_per_cm3": 1.79, "volume_Å3_per_atom": 21.69, "magnetic_order": "none", "dimensions_of_bonding": 3, "is_polar": true, "nearest_neighbours_Å": {"P–O": 1.53, "Sc–O": 1.95}, "neighbours": {"Sc": "4 O at 1.95 Å [ScO₄ tetrahedron]", "P": "4 O at 1.53 Å", "O1": "1 P at 1.53 Å and 1 Sc at 1.95 Å (P–O–Sc 180°)", "O2": "1 P at 1.53 Å and 1 Sc at 1.95 Å (P–O–Sc 180°)"}, "lowest_mixture_of_other_formulas": [{"formula": "ScP3O9", "space_group": "I-43d", "share_of_atoms": 0.542, "formation_energy_eV_per_atom": -2.686, "structure_is_from": "the Materials Project"}, {"formula": "Sc3O3(PO4)", "space_group": "R3m", "share_of_atoms": 0.458, "formation_energy_eV_per_atom": -3.4, "structure_is_from": "OQMD"}], "energy_above_that_mixture_meV_per_atom": 2}, "measured": ["Measured on ScPO4 (I41/amd): band gap 7.2 eV.", "Measured on ScPO4 (tetragonal, I41/amd): density 3.7 g/cm³.", "Measured on ScPO4 (I41/amd): optical gap 7.5 eV (powder, exciton peak in VUV luminescence excitation spectrum).", "Measured on ScPO4 (I41/amd): volume 10.43 Å³/atom (diffraction).", "Measured on ScPO4 (I41/amd): volume 10.50 Å³/atom (diffraction)."], "structure": {"cell": {"a": 5.696, "c": 9.265}, "sites": [["Sc", "2b", "1/3", "2/3", 0], ["P", "2b", "1/3", "2/3", 0.3759], ["O", "2b", "1/3", "2/3", 0.2108], ["O", "6c", 0.4796, 0.5204, 0.431]], "relaxed_in": "r²SCAN", "before_relaxation": {"source": "a calculated one from the Open Quantum Materials Database", "space_group": "P6_3mc", "cell": {"a": 5.651, "c": 9.231}, "sites": [["Sc", "2b", "1/3", "2/3", 0], ["P", "2b", "1/3", "2/3", 0.375], ["O", "2b", "1/3", "2/3", 0.2093], ["O", "6c", 0.4806, 0.5194, 0.4302]]}}, "notes_on_the_results": {"notes": ["Through its 4 O, Sc shares corners with 4 P. Through its 4 O, P shares corners with 4 Sc.", "The crystal lies 153 meV per atom above another structure of this formula, a measured one (COD 9001949) in space group I4_1/amd. That structure has a formation energy of −3.164 eV per atom and 10.5 Å³ per atom, and is listed with 12 atoms in its primitive cell. On its own mesh of k-points, that structure's gap is 5.2 eV in r²SCAN.", "No moments survive from a start with parallel spins.", "The band gap is direct, at Γ."]}, "run_times": {"relaxation_and_ground_state": ["The learned potential PET-MAD, first guess at the structure, which DFT may not use (12 atoms): 13 s on 4 vCPUs (AMD EPYC).", "r²SCAN single point, 2 runs (12 atoms): 10 s (48 k-points, spin-polarised) and 15 s (196 k-points) on 4 vCPUs (AMD EPYC).", "r²SCAN relaxation (12 atoms, 48 k-points, 5 steps): 10 s on 4 vCPUs (AMD EPYC).", "r²SCAN single point with band energies, 2 runs (12 atoms, 48 k-points): 6 s (bands at 8 k-points) and 20 s (bands at 48 k-points) on 4 vCPUs (AMD EPYC).", "Together these used 4.9 vCPU-minutes."]}}